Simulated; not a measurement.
{"property": "binding energies and charge levels of a defect pair", "host": "monoclinic HfO₂", "formula": "HfO2", "space_group": "P2_1/c", "defect": "W on a site of Hf next to Zr on a site of Hf", "symbol": "W_Hf–Zr_Hf", "method": "The defects' values and the gaps are calculated by DFT, and not measured. The main ones are the hybrid HSE06's, with PBE0's and r²SCAN's beside them where those were obtained. The program is the DFT code, a plane-wave PAW code, at 420 eV, with one mean-value k-point in each supercell. In every functional the cell is held at r²SCAN's lattice, and the host's sites and the distances between them are r²SCAN's. At each charge r²SCAN relaxed many starts in the small cell (sites, bonds made or broken, spins and random moves), and the best of those in the main cell. HSE06 then relaxed the best few at the charges that might be stable, with further starts where a carrier might settle on one atom. PBE0, whose gap is wider, relaxed HSE06's lowest states again. Charged cells have Kumagai and Oba's correction (Phys. Rev. B 89, 195205), by our own code, with the static permittivity. Band edges are the perfect crystal's in the same functional, a hybrid's from a coarse mesh plus r²SCAN's change to a fine one, and they aren't shifted to the measured gap. As a check of the size, r²SCAN's lowest structures were relaxed again in the large cell. There is no spin–orbit coupling, dispersion term or vibrational energy. Each run's spin is collinear and fixed. Open shells with no net spin were tried only on dangling bonds in a covalent crystal, or where some moments had turned over by themselves. Holes on separate anions were mostly tried only with parallel spins, so their net spin is undecided.", "known_error": "Against 60 measured levels of pairs, most of them in Si and none a deep one in an oxide, this method's HSE06 missed by 0.09 eV on average and by at most 0.42, so close levels or spins may be in the wrong order, and 14 of the 60 came out metastable or at or beyond a band's edge. Against 18 measured binding energies HSE06 missed by 0.21 eV on average and by at most 0.74, nearly always binding too strongly. Other functionals' values weren't checked against measurements. Levels in wide-gap oxides and nitrides are probably less sure, since they move with the share of exact exchange. The large cell moved about 95% of r²SCAN's levels and bindings by 0.09 eV or less, though it tends to move a layered host's further. Searching 61 defects again, with three times the random moves, found a lower state in HSE06 for 5 of them, by 0.2 to 0.5 eV, and at 7 of 183 stable charges.", "definitions": "The two parts are nearest neighbours of their kinds of site, and an interstitial lies beside its partner or on an atom beside it. A binding energy is the separate parts' energy less the pair's, so it's positive where they attract. At a fixed charge the parts share it in the cheapest way that their counted states allow, which may leave a hole (h⁺) or an electron (e⁻) to the crystal. At a given Fermi level each has its own stable charge, and electrons come and go at that level. A neutral defect is the lowest of its neutral state and its charged ones with their carriers given to the crystal, at the band's edge or self-trapped. Each charge has the lowest sites, shape and spin that were found for it, so a level may join states on unlike sites. Levels are thermodynamic. Stable charges, structures and unlabelled values are HSE06's. A level at or just beyond an edge is of a localised state, and may lie inside the real gap, above all where HSE06's is too narrow. Another functional's values are for the same charges, from its own valence band, and may lie outside its own gap. They're left out where no such state was obtained in it, or its lowest isn't counted. A state isn't counted if a carrier has over 30% of its weight spread on the far half of the atoms, so shallow, hydrogen-like levels are missing, and such a donor or acceptor shows as charged across the gap. Nor is one in which the host breaks down at an extreme charge, by joining its anions with more holes than the parts bring or by further atoms leaving their sites, though most that have a milder charge's shape do count, as do most pairs with v_O at +2. Such states weren't searched in full. A state's energy is its cell's less the perfect cell's, with its electrons exchanged at the valence band's top and no reservoir for its atoms. Its nearest atoms are in Å from its middle. An atom's moment is the spin in its share of the cell, which can be a neighbour's dangling bond's. A small v is a vacancy.", "notes_with_values_in_HSE06_unless_they_name_another_method": ["Some of these results are doubtful; see the notes after them."], "band_gap_eV": {"HSE06": 5.69, "PBE0": 6.45, "r2SCAN": 4.59}, "binding_energies": {"at_fixed_charge": [{"reaction": "W_Hf(+2) + Zr_Hf(0) → W_Hf–Zr_Hf(+2)", "binding_eV": {"HSE06": 0.02, "PBE0": 0.02, "r2SCAN": 0.02, "r2SCAN_in_the_large_cell": 0.02}}, {"reaction": "W_Hf(+1) + Zr_Hf(0) → W_Hf–Zr_Hf(+1)", "binding_eV": {"HSE06": 0.01, "PBE0": 0.01, "r2SCAN": 0.01, "r2SCAN_in_the_large_cell": 0.01}}, {"reaction": "W_Hf(0) + Zr_Hf(0) → W_Hf–Zr_Hf(0)", "binding_eV": {"HSE06": 0.01, "PBE0": 0.01, "r2SCAN": 0.01, "r2SCAN_in_the_large_cell": 0.01}}, {"reaction": "W_Hf(-1) + Zr_Hf(0) → W_Hf–Zr_Hf(-1)", "binding_eV": {"HSE06": -0.29, "PBE0": -0.29, "r2SCAN": -0.17, "r2SCAN_in_the_large_cell": -0.17}}, {"reaction": "W_Hf(-3) + Zr_Hf(0) → W_Hf–Zr_Hf(-3)", "binding_eV": {"HSE06": 0.17, "PBE0": 0.17, "r2SCAN": 0.44}}], "by_fermi_level_in_HSE06": [{"fermi_level": "the host's own trapped hole's", "reaction": "W_Hf(+2) + Zr_Hf(0) → W_Hf–Zr_Hf(+2)", "binding_eV": {"HSE06": 0.02}}, {"fermi_level": "mid-gap", "reaction": "W_Hf(+1) + Zr_Hf(0) → W_Hf–Zr_Hf(+1)", "binding_eV": {"HSE06": 0.01}}, {"fermi_level": "the conduction band's bottom", "reaction": "W_Hf(-3) + Zr_Hf(-1) → W_Hf–Zr_Hf(-3) + e⁻", "binding_eV": {"HSE06": 0.07}}], "between_neutral_defects_in_HSE06": {"binding_eV": {"HSE06": 0.01}, "with_their_carriers_in_the_crystal": []}, "further_apart_in_r2SCAN": {"charge": 2, "about": "Some pairings beyond nearest neighbours, on the nearest pair's kinds of site, each relaxed once at its spin, with no search. A negative energy means that it's bound more strongly.", "pairings": [{"sites_apart_Å": 4.54, "energy_above_the_nearest_pair_eV": {"r2SCAN": 0.01}}]}}, "stable_charges_in_HSE06": [2, 1, 0, -1, -3], "charge_transition_levels": [{"transition": "(+2/+1)", "above_valence_band_eV": {"HSE06": 2.8, "PBE0": 3.17, "r2SCAN": 2.23, "r2SCAN_in_the_large_cell": 2.23}, "below_conduction_band_in_HSE06_eV": 2.89}, {"transition": "(+1/0)", "above_valence_band_eV": {"HSE06": 3.46, "PBE0": 3.85, "r2SCAN": 2.8, "r2SCAN_in_the_large_cell": 2.8}, "below_conduction_band_in_HSE06_eV": 2.22}, {"transition": "(0/-1)", "above_valence_band_eV": {"HSE06": 5.21, "PBE0": 5.61, "r2SCAN": 4.4, "r2SCAN_in_the_large_cell": 4.4}, "below_conduction_band_in_HSE06_eV": 0.48}, {"transition": "(-1/-3)", "above_valence_band_eV": {"HSE06": 5.3, "PBE0": 5.7, "r2SCAN": 4.47}, "below_conduction_band_in_HSE06_eV": 0.38}], "levels_of_metastable_charges_between": [{"transition": "(-1/-2)", "above_valence_band_eV": {"HSE06": 5.52, "r2SCAN": 4.64}, "below_conduction_band_in_HSE06_eV": 0.16}, {"transition": "(-2/-3)", "above_valence_band_eV": {"HSE06": 5.08, "r2SCAN": 4.31}, "below_conduction_band_in_HSE06_eV": 0.6}], "parts_alone": {"W_Hf": {"stable_charges_in_HSE06": [2, 1, 0, -1, -3], "charge_transition_levels": [{"transition": "(+2/+1)", "above_valence_band_eV": {"HSE06": 2.79, "PBE0": 3.16, "r2SCAN": 2.22, "r2SCAN_in_the_large_cell": 2.22}, "below_conduction_band_in_HSE06_eV": 2.9}, {"transition": "(+1/0)", "above_valence_band_eV": {"HSE06": 3.46, "PBE0": 3.85, "r2SCAN": 2.8, "r2SCAN_in_the_large_cell": 2.8}, "below_conduction_band_in_HSE06_eV": 2.22}, {"transition": "(0/-1)", "above_valence_band_eV": {"HSE06": 4.91, "PBE0": 5.31, "r2SCAN": 4.21, "r2SCAN_in_the_large_cell": 4.21}, "below_conduction_band_in_HSE06_eV": 0.78}, {"transition": "(-1/-3)", "above_valence_band_eV": {"HSE06": 5.53, "PBE0": 5.93, "r2SCAN": 4.78, "r2SCAN_in_the_large_cell": 4.81}, "below_conduction_band_in_HSE06_eV": 0.15}], "levels_of_metastable_charges_between": [{"transition": "(-2/-3)", "above_valence_band_eV": {"HSE06": 5.29, "PBE0": 5.68, "r2SCAN": 4.73, "r2SCAN_in_the_large_cell": 4.78}, "below_conduction_band_in_HSE06_eV": 0.4}]}, "Zr_Hf": {"stable_charges_in_HSE06": [0, -1], "charge_transition_levels": [{"transition": "(0/-1)", "above_valence_band_eV": {"HSE06": 5.58, "PBE0": 5.99, "r2SCAN": 4.71}, "below_conduction_band_in_HSE06_eV": 0.11}]}}, "states": [{"method": "HSE06", "charge": 2, "stable_for_fermi_levels_eV": [0.0, 2.8], "net_spin_μB": 0, "structure": "One W lies on a 7-fold site of Hf, with 7 O at 1.85 to 2.20 Å. One Zr lies on a 7-fold site of Hf, with 7 O at 2.03 to 2.29 Å. Those two atoms are 3.44 Å apart.", "energy_eV": {"HSE06": 16871.459}, "of_which_Kumagai_Oba_correction_eV": 0.099, "nearest_atoms": ["W -0.20 -1.08 1.32", "Zr 0.20 1.08 -1.32", "O 0.90 0.27 0.70", "O 1.33 -2.14 1.58", "O -0.80 -2.44 0.06", "O -1.67 -0.06 2.20", "O 0.47 -0.50 3.14", "O 1.38 -0.44 -1.98", "O 1.91 2.11 -0.94", "O -0.45 2.52 -2.70", "O -1.29 -0.10 -0.25", "O -1.24 -2.59 2.53", "O -0.93 0.01 -2.91", "O -0.87 2.59 -0.07"]}, {"method": "HSE06", "charge": 1, "stable_for_fermi_levels_eV": [2.8, 3.46], "net_spin_μB": 1, "structure": "One Zr lies on a 7-fold site of Hf, with 7 O at 2.03 to 2.28 Å. One W lies on a 7-fold site of Hf, with 7 O at 1.91 to 2.21 Å. Those two atoms are 3.45 Å apart. Its largest moments, in μB, are 0.75 on W.", "energy_eV": {"HSE06": 16874.256}, "of_which_Kumagai_Oba_correction_eV": -0.043, "nearest_atoms": ["Zr -1.13 -1.28 -0.22", "W 1.13 1.28 0.22", "O 2.22 -0.12 -0.47", "O 2.70 2.41 0.47", "O 1.82 0.68 2.02", "O -2.29 -2.79 0.50", "O -2.82 -0.18 -0.51", "O -0.38 0.25 1.14", "O 0.54 2.75 -1.14", "O -1.84 -1.92 -2.12", "O 0.46 -2.38 -1.20", "O 0.03 0.32 -1.37", "O 0.07 2.82 1.40", "O 0.01 -2.30 1.42"]}, {"method": "HSE06", "charge": 0, "stable_for_fermi_levels_eV": [3.46, 5.21], "net_spin_μB": 2, "structure": "One W lies on a 7-fold site of Hf, with 7 O at 2.02 to 2.19 Å. One Zr lies on a 7-fold site of Hf, with 7 O at 2.04 to 2.27 Å. Those two atoms are 3.91 Å apart. Its largest moments, in μB, are 1.48 on W.", "energy_eV": {"HSE06": 16877.721}, "of_which_Kumagai_Oba_correction_eV": 0, "nearest_atoms": ["W 1.45 -1.29 -0.23", "Zr -1.45 1.29 0.23", "O -0.24 -2.36 -0.46", "O 0.25 0.20 0.52", "O -0.30 2.82 -0.48", "O 0.69 -0.62 -2.01", "O 3.00 -0.18 -1.18", "O -0.72 1.95 2.13", "O 2.05 -2.75 1.21", "O -2.13 -0.18 -1.17", "O 2.48 -2.82 -1.39", "O -3.04 2.42 1.22", "O 2.54 -0.28 1.38", "O -2.57 -0.26 1.45", "O -2.61 2.34 -1.40"]}, {"method": "HSE06", "charge": -1, "stable_for_fermi_levels_eV": [5.21, 5.3], "net_spin_μB": 1, "structure": "One W lies on a 7-fold site of Hf, with 7 O at 2.04 to 2.22 Å. One Zr lies on a 7-fold site of Hf, with 7 O at 1.99 to 2.29 Å. Those two atoms are 3.90 Å apart. Its largest moments, in μB, are 0.80 on W.", "energy_eV": {"HSE06": 16882.93}, "of_which_Kumagai_Oba_correction_eV": 0.215, "nearest_atoms": ["W 1.47 -1.26 -0.25", "Zr -1.47 1.26 0.25", "O 0.19 0.20 0.55", "O 0.70 -0.67 -2.05", "O -0.34 2.82 -0.47", "O -0.31 -2.36 -0.45", "O -0.76 1.94 2.16", "O -2.16 -0.20 -1.17", "O -3.07 2.41 1.23", "O 2.03 -2.78 1.24", "O 3.12 -0.18 -1.26", "O 2.54 -0.28 1.42", "O 2.47 -2.88 -1.39", "O -2.61 -0.28 1.46", "O -2.64 2.33 -1.40"], "next_state_found": {"method": "HSE06", "higher_by_eV": {"HSE06": 0.03}, "net_spin_μB": 1, "structure": "One W lies on a 7-fold site of Hf, with 7 O at 2.07 to 2.24 Å. One Zr lies on a 7-fold site of Hf, with 7 O at 2.06 to 2.31 Å. Those two atoms are 3.20 Å apart. Its largest moments, in μB, are 0.84 on W."}}, {"method": "HSE06", "charge": -2, "stable_for_fermi_levels_eV": null, "net_spin_μB": 0, "structure": "One W lies on a 7-fold site of Hf, with 7 O at 2.10 to 2.28 Å. One Zr lies on a 7-fold site of Hf, with 7 O at 2.11 to 2.33 Å. Those two atoms are 2.90 Å apart.", "energy_eV": {"HSE06": 16888.452}, "of_which_Kumagai_Oba_correction_eV": 0.603}, {"method": "HSE06", "charge": -3, "stable_for_fermi_levels_eV": [5.3, 5.69], "net_spin_μB": 1, "structure": "One W lies 0.65 Å from a 7-fold site of Hf, with 5 O at 2.03 to 2.26 Å, 1 Hf at 2.62 Å and 1 Zr at 2.82 Å. One Zr lies on a 7-fold site of Hf, with 7 O at 2.02 to 2.34 Å and 1 W at 2.82 Å. Those two atoms are 2.82 Å apart. Of the host's other atoms, these have drawn together: Hf–O from 3.75 to 2.74 Å. Its largest moments, in μB, are 0.72 on W.", "energy_eV": {"HSE06": 16893.536}, "of_which_Kumagai_Oba_correction_eV": 1.165, "nearest_atoms": ["W 0.29 -0.93 -1.02", "Zr -0.29 0.93 1.02", "O 0.39 -0.98 1.10", "O 1.24 0.27 -2.36", "O 1.87 -2.20 -1.39", "O 1.43 2.02 1.31", "O -1.62 -0.04 -0.53", "O 0.32 0.51 3.13", "O -1.00 2.49 -0.42", "O -0.95 -2.70 -0.39", "O -1.98 -0.14 2.07", "O -1.46 2.57 2.22", "Hf 2.34 -1.50 0.50", "O -1.16 -0.04 -3.35", "O -0.61 -2.71 -3.12"], "next_state_found": {"method": "HSE06", "higher_by_eV": {"HSE06": 0.06}, "net_spin_μB": 1, "structure": "One W lies 0.60 Å from a 7-fold site of Hf, with 6 O at 2.01 to 2.73 Å and 1 Zr at 2.66 Å. One Zr lies on a 7-fold site of Hf, with 7 O at 2.02 to 2.50 Å and 1 W at 2.66 Å. Those two atoms are 2.66 Å apart. Its largest moments, in μB, are 0.87 on W."}}, {"method": "HSE06", "charge": -4, "stable_for_fermi_levels_eV": null, "net_spin_μB": 0, "structure": "One W lies 0.56 Å from a 7-fold site of Hf, with 5 O at 1.92 to 2.40 Å and 1 Zr at 2.54 Å. One Zr lies 0.34 Å from a 7-fold site of Hf, with 7 O at 2.08 to 2.54 Å and 1 W at 2.54 Å. Those two atoms are 2.54 Å apart.", "energy_eV": {"HSE06": 16899.917}, "of_which_Kumagai_Oba_correction_eV": 1.886}], "search": {"charges_tried": [-4, -3, -2, -1, 0, 1, 2, 3], "r2SCAN_relaxations_in_the_small_cell": 434, "r2SCAN_relaxations_in_the_main_cell": 38, "HSE06_relaxations": 22}, "host_crystal": {"lattice": "relaxed in r²SCAN", "primitive_cell_Å": ["5.1140 0.0000 -0.0063", "0.0000 5.1815 0.0000", "-0.8642 0.0000 5.2243"], "atoms_Å": ["Hf 0.8923 0.2168 1.5230", "Hf 3.3574 4.9648 3.6950", "Hf 3.7896 2.8075 1.0828", "Hf 0.4602 2.3740 4.1351", "O -0.1845 3.8465 2.7241", "O 4.4343 1.3350 2.4938", "O 4.0022 1.2557 5.1060", "O 0.2476 3.9258 0.1120", "O 1.6318 0.8613 3.4243", "O 2.6180 4.3202 1.7937", "O 2.1859 3.4521 4.4058", "O 2.0639 1.7294 0.8121"], "static_permittivity_in_r2SCAN_xx_yy_zz": [19.8, 18.3, 15.0], "supercells": {"small": {"atoms": 96, "nearest_image_Å": 10.6}, "main": {"atoms": 144, "nearest_image_Å": 12.4, "matrix": [[-1, 2, -1], [1, 2, 1], [2, -1, -1]], "k_point": [0.23, -0.23, -0.208]}, "large": {"atoms": 288, "nearest_image_Å": 15.9}}}, "notes_on_the_results": {"notes_with_values_in_HSE06_unless_they_name_another_method": ["W_Hf–Zr_Hf(-3) has more electrons than such parts usually hold, near the conduction band, so some may be the host's own.", "W_Hf–Zr_Hf(-4) has a state in which atoms of the host have left their sites, which isn't counted, whether the host or a guest holds the further electrons. It would lie under the more positive charges for a Fermi level above 5.48 eV.", "W_Hf(-3) has more electrons than such parts usually hold, near the conduction band, so some may be the host's own.", "W_Hf(-4) has a state in which atoms of the host have left their sites, which isn't counted, whether the host or a guest holds the further electrons. It would lie under the more positive charges for a Fermi level above 5.49 eV.", "In HSE06 the host traps a hole by itself, 0.10 eV from the band's edge, so a further one that a defect holds no more than 0.05 eV deeper isn't counted."]}, "run_times": ["search of many r²SCAN relaxations, four at a time, in the small cell, 11 runs (96 atoms): 1,190 to 4,197 s each on 16 vCPUs (AMD EPYC, Intel Xeon).", "r²SCAN relaxation, in the main cell, 40 runs: 79 to 484 s each on 8 vCPUs (AMD EPYC).", "HSE06 band edges, in the primitive cell (12 atoms): 17 s on 32 vCPUs (AMD EPYC).", "r²SCAN band edges, in the primitive cell, 2 runs (12 atoms): 8 to 42 s each on 32 vCPUs (AMD EPYC).", "HSE06 relaxation, in the main cell, 23 runs: 7 to 24 s each on one H100.", "r²SCAN relaxation, in the large cell: 94 s on 32 vCPUs (AMD EPYC).", "r²SCAN relaxation, in the large cell, 5 runs: 8 to 15 s each on one H100.", "PBE0 relaxation, in the main cell, 6 runs: 7 to 17 s each on one H100.", "PBE0 band edges, in the primitive cell (12 atoms): 15 s on 32 vCPUs (AMD EPYC)."]}